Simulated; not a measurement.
{"formula": "MgZnHfO4", "space_group": "Imma", "property": "elastic stiffness", "method": {"name": "r²SCAN, from the stresses under strains of about 1% with the atoms relaxed, at 0 K", "program": "dft", "known_error": "In our tests of r²SCAN on semiconductors and insulators without moments, the bulk modulus was typically 6% from the measured one (167 crystals), and the shear modulus 4%, mostly too high (57)."}, "notes": ["The constants are the independent ones, in Voigt's notation, with x along a and y in the plane of a and b.", "The first three moduli are a polycrystal's, as Hill's means of Reuss's and Voigt's bounds, and they give the sound speeds and the Debye temperature. The hydrostatic bulk modulus is a single crystal's, in the limit of zero pressure. The minimum conductivity is Cahill's estimate of what vibrations alone would carry in the same solid fully disordered, at high temperature, and isn't the crystal's.", "An elastically stable crystal can still have unstable vibrations.", "The values leave out spin–orbit coupling.", "The remaining notes are on the crystal's structure and ground state.", "The gap in r²SCAN is typically 20 to 30% too narrow, by our tests."], "structure": {"cell": {"a": 6.004, "b": 6.265, "c": 8.649}, "sites": [["Mg", "4c", 0.25, 0.25, 0.25], ["Zn", "4e", 0, 0.25, 0.6385], ["Hf", "4a", 0, 0, 0], ["O", "8h", 0, 0.0181, 0.2378], ["O", "8i", 0.2317, 0.25, 0.0043]], "relaxed_in": "r²SCAN", "starting_structure": "a calculated one from the Alexandria database"}, "values": {"bulk_modulus_GPa": 156, "shear_modulus_GPa": 76.7, "young_modulus_GPa": 198, "poisson_ratio": 0.29, "elastically_stable": true, "elastic_constants_GPa": {"C11": 232, "C12": 81.7, "C13": 117, "C22": 345, "C23": 117, "C33": 215, "C44": 100, "C55": 86.1, "C66": 56.5}, "density_g_per_cm3": 6.78, "hydrostatic_bulk_modulus_GPa": 154, "bulk_modulus_bounds_GPa": [154, 158], "shear_modulus_bounds_GPa": [73.0, 80.4], "universal_anisotropy_index": 0.53, "bulk_over_shear_modulus": 2.04, "young_moduli_along_x_y_z_GPa": [167, 280, 139], "linear_compressibilities_along_x_y_z_per_TPa": [2.56, 1.46, 2.46], "longitudinal_sound_speed_km_per_s": 6.17, "transverse_sound_speed_km_per_s": 3.36, "mean_sound_speed_km_per_s": 3.75, "debye_temperature_K": 493, "minimum_lattice_thermal_conductivity_W_per_m_K": 1.4}, "ground_state": {"method": "r²SCAN", "program": "dft", "energy_above_hull_meV_per_atom": 59, "magnetic_order": "none"}, "run_times": {"this_property": ["r²SCAN relaxation in a fixed cell for the elastic constants, 7 runs (14 atoms, 5×5×5 k-mesh): from 8 s (2 steps) to 13 s (4 steps) on 16 vCPUs (AMD EPYC), summing to 80 s."]}}